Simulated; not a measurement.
{"formula": "Mn8PoO16", "space_group": "P-1", "property": "plasma frequency and Fermi velocity", "method": {"name": "r²SCAN+U (U = 1.7 eV on Mn)", "program": "The DFT code and BoltzTraP2 26.3.1", "known_error": "In our tests on 28 metals, its plasma frequencies missed the measured ones by 13% in the median and were mostly too high, most of all in the magnets Fe and FeSn, at 1.7 and 2.6 times the measured."}, "notes": ["BoltzTraP2 interpolated the bands from 1122 irreducible k-points. The sums over the Fermi surface are at 300 K, without spin–orbit coupling. The plasma frequency is Drude's, unscreened. All electrons are taken to have one mean free path λ, which isn't calculated. Correlations that make electrons heavier are left out.", "These figures depend on the U, and this method can leave a real Mott insulator metallic.", "These are the figures of the magnetic order that is given, and can change much with that order.", "The remaining notes are on the crystal's structure and ground state.", "Nearly all the compounds of Po from which the hull is built are copies of like elements' compounds, so a missing competing phase is likelier than usual.", "r²SCAN+U can choose the wrong magnetic order, or give one to a crystal that really has none."], "caution": "Some of these results are doubtful; see the notes after them.", "structure": {"cell": {"a": 5.856, "b": 7.059, "c": 7.071, "alpha": 86.6, "beta": 77.58, "gamma": 77.94}, "sites": [["Mn", "2i", 0.0846, 0.4823, 0.1871], ["Mn", "2i", 0.1808, 0.8144, 0.48], ["Mn", "2i", 0.3256, 0.1827, 0.5215], ["Mn", "2i", 0.4183, 0.5183, 0.8198], ["Po", "1a", 0, 0, 0], ["O", "2i", 0.0712, 0.0495, 0.662], ["O", "2i", 0.0819, 0.2912, 0.385], ["O", "2i", 0.0966, 0.6593, 0.9573], ["O", "2i", 0.2303, 0.3822, 0.7093], ["O", "2i", 0.276, 0.6189, 0.2932], ["O", "2i", 0.3942, 0.3609, 0.0515], ["O", "2i", 0.4198, 0.9562, 0.3614], ["O", "2i", 0.4215, 0.7079, 0.6214]], "relaxed_in": "r²SCAN+U (U = 1.7 eV on Mn)", "starting_structure": "a guess, made by putting other elements into another crystal's structure, with its cell estimated from like compounds, by learned potentials and a fit to DFT's volumes"}, "values": {"plasma_frequency_eV": 0.78, "rms_fermi_velocity_1e5_m_per_s": 1.35, "resistivity_times_mean_free_path_1e-16_ohm_m2": 119, "lowest_plasma_frequency_eV": 0.61, "highest_plasma_frequency_eV": 0.93, "resistivity_times_mean_free_path_along_best_axis_1e-16_ohm_m2": 91.2, "resistivity_times_mean_free_path_along_worst_axis_1e-16_ohm_m2": 172, "spin_polarisation_of_current_percent": 100}, "ground_state": {"method": "r²SCAN+U", "program": "dft", "energy_above_hull_meV_per_atom": 52, "magnetic_order": "ferromagnetic", "kind_of_order_is_decided_in_this_method": false}, "notes_on_the_results": {"notes": ["The plasma frequency is 0.93 eV at 4° from the normal to the ac plane, 0.76 at 5° from c and 0.61 at 9° from a, with a root mean square of 0.78.", "The resistivity times λ is 91.2 × 10⁻¹⁶ Ω m² at 7° from the normal to the ac plane, 120 at 5° from the normal to the ab plane and 172 at 2° from a, with a harmonic mean of 119.", "The mean plasma frequency is 0.78 eV for the majority spin and 0.00 eV for the minority spin, which add in squares. In these sums the two spins have 0.14 and 0.00 states per eV and atom. With one relaxation time, the current's spin polarisation is 100%, in favour of the majority spin.", "In this method it has few carriers, whose number rests on a slight overlap of the bands, so these figures are only rough.", "The remaining notes are on the crystal's structure and ground state.", "The crystal's relaxation began in space group P1 with 25 atoms in the primitive cell, and ended within 0.03 Å of the higher symmetry of space group P-1.", "The magnetic order is undecided, since the lowest states are too close to rank with confidence.", "The crystal comes out as a metal with its U, which suits insulators: a U favours moments, and an order of charges or orbitals that would open a gap can be missed.", "Spin–orbit coupling takes the ground state's density of states at the Fermi level from 0.15 to 0.09 per eV per atom."]}, "run_times": {"this_property": ["r²SCAN+U single point with band energies, 7 runs (25 atoms, 324 k-points, spin-polarised): from 5.3 min (bands at 374 k-points) to 23 min (bands at 320 k-points) on 16 vCPUs, summing to 97 min.", "BoltzTraP2, band interpolation and Boltzmann transport, 3 runs (25 atoms, 7 bands): from 3 s (146 irreducible k-points) to 7 s (1,122 irreducible k-points) on 4 vCPUs (AMD EPYC), summing to 13 s.", "Together these used 26 vCPU-hours."]}}